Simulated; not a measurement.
{"formula": "Co(CH4N2S)2(SCN)2", "space_group": "P-1", "property": "Bader charges", "method": {"name": "r²SCAN+rVV10, with Bader's analysis of the density", "program": "our DFT code", "known_error": "In our tests on over 100 crystals, our DFT code's and VASP's mean charges of an element differed by 0.01 e in the median, and by about 0.3 e at most, in perchlorates, where our DFT code's match a calculation with all the electrons."}, "notes": ["Sites are numbered by element in the order of the structure's list, and are given only where an element's atoms differ by 0.05 e or more.", "A Bader charge is not an oxidation state: in a salt it's usually smaller, and in an alloy it also counts how the atoms share the space.", "Our own script averages the atoms' charges, and gives any maximum of the density on a bond between two like atoms of a non-metal or metalloid to those atoms.", "The remaining notes are on the crystal's structure and ground state.", "Without a U, the gap in r²SCAN+rVV10 of a compound with moments on an open d shell can be several times too narrow.", "r²SCAN+rVV10 can choose the wrong magnetic order, or give one to a crystal that really has none."], "values": {"mean_charges_e": {"Co": 1.21, "C": 0.81, "N": -1.36, "H": 0.48, "S": -0.03}, "charges_of_unlike_sites_e": {"C1": 0.51, "C2": 1.11, "N1": -1.46, "N2": -1.3, "N3": -1.31, "S1": 0.18, "S2": -0.24}, "mean_basin_volumes_Å3": {"Co": 10.4, "C": 8.4, "N": 15.7, "H": 3.0, "S": 26.9}}, "structure": {"cell": {"a": 3.785, "b": 7.47, "c": 10.063, "alpha": 92.1, "beta": 98.39, "gamma": 105.64}, "sites": [["Co", "1a", 0, 0, 0], ["C", "2i", 0.0587, 0.1799, 0.2902], ["C", "2i", 0.4744, 0.7036, 0.1946], ["N", "2i", 0.0954, 0.099, 0.1926], ["N", "2i", 0.4174, 0.4496, 0.7901], ["N", "2i", 0.4386, 0.8031, 0.3003], ["H", "2i", 0.3649, 0.4969, 0.6981], ["H", "2i", 0.3603, 0.9213, 0.2857], ["H", "2i", 0.4026, 0.5298, 0.8717], ["H", "2i", 0.5185, 0.7724, 0.3957], ["S", "2i", 0.0092, 0.2908, 0.424], ["S", "2i", 0.383, 0.7713, 0.0328]], "relaxed_in": "r²SCAN+rVV10", "starting_structure": "a measured one from the Crystallography Open Database"}, "ground_state": {"method": "r²SCAN+rVV10", "program": "our DFT code", "energy_above_hull_meV_per_atom": 109, "magnetic_order": "antiferromagnetic"}, "run_times": {"this_property": ["Our DFT code, r²SCAN+rVV10 single point with Bader charges (46 atoms, 80 k-points, spin-polarised): 82 s on 16 vCPUs (AMD EPYC)."]}}